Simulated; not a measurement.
{"formula": "MgCd2F6", "space_group": "P4_2/mnm", "property": "orbital make-up of the electronic states", "method": {"name": "r²SCAN, with Löwdin's projections of the states", "program": "our DFT code", "known_error": "In our tests on 61 crystals, our DFT code and VASP agreed within 0.05 eV on a centre and 1 point on a share nine times in ten, but another choice of orbitals often changes a share by 10 to 60% of itself, and typically moves a centre by 0.1 eV, or by 0.3 for an early metal's d and 0.7 for a metal's p."}, "notes": ["Our DFT code projects the states on free atoms' orbitals, made orthogonal by Löwdin's method, and our own script averages over energy, so counts and shares are approximate.", "A shell's centre is the mean energy of the middle 80% of its filled states, over all its element's atoms, and its marks are the means around their 10% and 90% points. Its count includes its share of the bonds, so a formally empty shell has one too.", "What a shell has below the lowest energy that is counted, as in the 2s bands of N, O and F, is left out, so its count can be short.", "In our tests against measurement (in arXiv:1505.05245 and arXiv:2007.11150), r²SCAN put the d states of Zn and Cd 1.6 to 3.2 eV too high.", "Energies are from the valence-band top, and states are counted down to −12 eV, or −17 for Cd 4d. A shell may have gaps between its marks, so its centre is a mean and needn't be a level. Weight in a distant band can pull a mark far out, and the centre too.", "The shares of the highest filled and the lowest empty state are means over any states that are degenerate with them. Those within 0.3 eV can differ, since a flatter band nearby can outweigh that state.", "The remaining notes are on the crystal's structure and ground state.", "The gap of a halide in r²SCAN is typically 25 to 35% too narrow, by our tests."], "caution": "Some of these results are doubtful; see the notes after them.", "structure": {"cell": {"a": 4.955, "c": 10.026}, "sites": [["Mg", "2a", 0, 0, 0], ["Cd", "4e", 0, 0, 0.3342], ["F", "4f", 0.2851, 0.2851, 0], ["F", "8j", 0.314, 0.314, 0.3484]], "relaxed_in": "r²SCAN", "starting_structure": "a calculated one from the Alexandria database"}, "values": {"filled_shells": {"Cd 4d": {"electrons_per_atom": 10.0, "centre_eV": -4.64, "lower_mark_eV": -5.4, "upper_mark_eV": -2.0}, "F 2p": {"electrons_per_atom": 5.8, "centre_eV": -1.74, "lower_mark_eV": -4.0, "upper_mark_eV": -0.5}}, "shares_within_0.3_eV_of_the_valence_band_top_percent": {"F 2p": 79, "Cd 4d": 20, "the rest": 1}, "shares_within_0.3_eV_of_the_conduction_band_bottom_percent": {"F 2p": 6, "the rest": 94}, "shares_of_the_highest_filled_state_percent": {"F 2p": 79, "Cd 4d": 20, "the rest": 1}, "shares_of_the_lowest_empty_state_percent": {"F 2p": 4, "the rest": 96}}, "ground_state": {"method": "r²SCAN", "program": "our DFT code", "energy_above_hull_meV_per_atom": 42, "magnetic_order": "none"}, "notes_on_the_results": {"notes": ["The rest of the states lies in shells that aren't named, such as most elements' outer s, or in no orbital, as between the atoms. At the conduction-band bottom it is so large that the named shells are a poor description. Most metals' empty p shells aren't projected on, so their neighbours' counts and shares take in part of that weight."]}, "run_times": {"this_property": ["Our DFT code, r²SCAN single point with density of states (18 atoms, 75 k-points, 726-point k-mesh for the density of states): 15 s on 16 vCPUs (Intel Xeon)."]}}